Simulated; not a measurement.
{"formula": "TlVCl3", "space_group": "P6_3/mmc", "property": "electric field gradients and quadrupole couplings", "method": {"name": "r²SCAN+U+rVV10 (U = 1 eV on V)", "program": "dft", "known_error": "In our tests on 74 crystals, none a known magnet or with a U, 83 quadrupole couplings lay typically 10% from the measured ones, but small ones can be far off, and in four salts with nearly degenerate d orbitals Fe's Mössbauer splittings were mostly 1.6 to 3 times too large."}, "notes": ["The gradients are for atoms at rest. Vzz is the tensor's principal value of largest size. A coupling is the size of eQVzz/h, for the isotope's tabulated quadrupole moment Q (Stone, IAEA, INDC(NDS)-0833, 2021).", "Spin–orbit coupling is left out, which can move the gradients at and beside Tl. In our tests it moved some heavy elements' by next to nothing, and Bi's in Bi₂Se₃ by over half.", "We haven't compared a gradient at Tl with measurement, so the known error doesn't cover it.", "The gradients are those of the magnetic state, whose order, uneven filling of the orbitals or slight distortion can give a site a gradient or an asymmetry that the structure's symmetry forbids. Where it makes a site's atoms differ, the largest is given. An NQR line leaves out the hyperfine field of that order, which would split it.", "The remaining notes are on the crystal's structure and ground state.", "In our tests on five chlorides and bromides, the gap in r²SCAN with a U was up to 1.5 eV too narrow.", "With spin–orbit coupling a gap in r²SCAN+U+rVV10 is usually too narrow, so it needn't be nearer the real one than the gap without.", "r²SCAN+U+rVV10 can choose the wrong magnetic order, or give one to a crystal that really has none."], "values": {"sites": {"Tl": {"Vzz_1e21_V_per_m2": 5.2, "asymmetry": 0.0}, "V": {"Vzz_1e21_V_per_m2": -0.29, "asymmetry": 0.0, "isotope": "51V", "quadrupole_coupling_size_MHz": 0.359, "highest_NQR_line_MHz": 0.077}, "Cl": {"Vzz_1e21_V_per_m2": -4.85, "asymmetry": 0.39, "Vzz_axis": "at right angles to c", "isotope": "35Cl", "quadrupole_coupling_size_MHz": 9.58, "highest_NQR_line_MHz": 4.91}}}, "structure": {"cell": {"a": 6.887, "c": 5.932}, "sites": [["Tl", "2c", "1/3", "2/3", 0.25], ["V", "2a", 0, 0, 0], ["Cl", "6h", 0.8341, 0.6682, 0.25]], "relaxed_in": "r²SCAN+U+rVV10 (U = 1 eV on V)", "starting_structure": "a calculated one from the Materials Project"}, "ground_state": {"method": "r²SCAN+U+rVV10", "program": "dft", "energy_above_hull_meV_per_atom": 0, "magnetic_order": "antiferromagnetic"}, "notes_on_the_results": {"notes": ["By Löwdin's projections, Cl's p orbital along the axis of Vzz holds 1.88 electrons, and the two across it 1.81 each on average. These counts move charge from anions to cations, so they compare only between sites with like neighbours, and to about 0.03 electron. In our tests an imbalance of under 0.2 electron followed the gradient poorly."]}, "run_times": {"this_property": ["r²SCAN+U+rVV10 single point with electric field gradients (20 atoms, 80 k-points, spin-polarised): 31 s on 16 vCPUs (Intel Xeon).", "r²SCAN+U+rVV10 single point (20 atoms, 80 k-points, spin-polarised): 38 s on 16 vCPUs (Intel Xeon).", "Together these used 18 vCPU-minutes."]}}